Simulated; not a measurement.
{"step": "AlH(CH3)Cl* → AlHCl* + CH3*", "face": "RuAl(110)", "about": "Part of a network of reactions for the thermal atomic layer deposition of RuAl on itself. The slab was cut from the crystal at rev-vdW-DF2's lattice (a = 2.993 Å), and is 6.3 Å thick, with its lowest 50% of atoms held and Al and Ru outermost. In rev-vdW-DF2 its surface energy is 42% above that of the lowest face that was tried, (100), at chemical potentials midway between those of the film's equilibria with its two neighbouring solids. In rev-vdW-DF2's tests of this slab with Cl, CO and an adatom, a finer k-mesh than the energies' moved an energy of adsorption by up to 0.007 eV (0.4%), a wider cell (where the site was the same) by 0.01 eV (0.6%), and more held layers by 0.05 eV (2.7%), where the percentages are of those energies' mean size. The clean slab has no moment in rev-vdW-DF2, but r²SCAN+rVV10 has a magnetic state that is 1 meV an atom lower, which isn't used.", "method": "Plane-wave PAW DFT in our DFT code. rev-vdW-DF2 made the structures and vibrations, from starts that learned potentials proposed, and r²SCAN+rVV10, optB88-vdW and RPBE are single points on those structures. optB88-vdW is close kin to rev-vdW-DF2, so their agreement shows little, and RPBE has no dispersion, so it binds large fragments too weakly. A star marks what is adsorbed. Each fragment is alone in its cell on a clean face, where a film that grows is crowded and rough. Energies are electronic, with no zero-point energy unless they say so. The slab is Al32Ru32, with its lowest 32 atoms held, in a cell of 1.01 nm² by 25 Å, with a dipole correction. Its k-mesh is 2×2 shifted for structures and 3×3 for energies, which are extrapolated from a Gaussian smearing of 0.2 eV. Each energy had a search for lower electronic states. rev-vdW-DF2's also tested for a magnet, and the other methods have spin only where it found one. Wavenumbers are with the slab held still, so by the reduced mass the stretch of a bond to one of its atoms is too low, by up to about half where that atom is much the lighter. Reactants and products are each at their lowest found, and apart, from runs that aren't among those timed here. Free molecules and solids were relaxed in rev-vdW-DF2 too, in cells and meshes of their own, and each method has one cutoff for them and the slab. Atoms count as bonded within 1.22 times the sum of their covalent radii plus 0.1 Å, and hollows of different stacking aren't told apart.", "search": "The learned potential PET-MAD began 18 scans and 40 guesses with the bonds half made, and refined the lowest, which it also tried at 24 other places. Another learned potential climbed from 32 copies of the lowest tops. DFT tried 2 of the lowest paths, and a lower one may exist. Moves between sites and conformers are taken to be faster than the step. One calculator jumped between all these structures, which is the likely cause of any warning on its trajectory's energy.", "known_errors": ["Against 15 barriers of small molecules on Ru, Rh, Ir and NiAl, derived from measurements (three are those of functionals that match molecular beams, one of them RPBE), the mean absolute error was 0.41 eV (46% of the mean size) in rev-vdW-DF2, 0.50 (55%) in r²SCAN+rVV10, 0.35 (39%) in optB88-vdW and 0.16 (18%) in RPBE. On average rev-vdW-DF2 put the 7 from the gas 0.56 eV (77%) too low, the 5 splittings on the surface 0.29 eV (31%) too low and the 3 recombinations 0.28 eV (22%) too high. In rev-vdW-DF2, 29 differences between them of over 0.2 eV (0.87 on average) were 58% off, and 86% had the right sign. So rev-vdW-DF2 missed our pass mark (0.2 eV and 25%, with differences under 50% off and 85% right in sign). RPBE met it. Trends between faces are barely tested. No measured case had a halogen, a precursor or a large ligand, or was on Mo or a silicide.", "In all 26 whole reactions that were checked against tabulated enthalpies (of metal halides, carbonyls and RuO₄), all four methods put the way from the gaseous precursor to the film too far uphill, by a mean 1.6 to 1.9 eV a molecule (47% to 57% of the mean size). Their spread doesn't show this error, and how it's shared among the steps is unknown.", "A random 162 steps were searched again on PET-MAD alone, about three times as hard and from another seed. In rev-vdW-DF2 its top was over 0.1 eV lower (about 14% of a typical barrier) in 24, and that much higher in 11. Only 10 of the lower ones were converged saddles that lead to the products, and those were at most 0.5 eV lower.", "As a test of the program alone, VASP made r²SCAN+rVV10 single points on the same structures for 1099 steps of smaller fragments without spin. Its barriers differed from our DFT code's by a mean 0.004 eV (0.6% of their mean size), and by at most 0.03."], "outcome": "On the lowest proposed path DFT couldn't converge this step's saddle, so the barrier is only an estimate, which may be too high or too low. The top is no stationary point: DFT relaxed it with its reacting coordinates held where PET-MAD's path was highest, and with springs on any other bond within the adsorbate that was about to part. ", "reaction_energy_eV": {"rev-vdW-DF2": -0.14, "r²SCAN+rVV10": -0.23, "optB88-vdW": -0.03, "RPBE": -0.02, "signs": "too near zero to tell"}, "in_rev-vdW-DF2": {"apart": {"AlH(CH3)Cl*": "Al to 1 Al and 2 Ru; Cl to 1 Ru; H to 1 Ru", "AlHCl*": "Al to 2 Al and 2 Ru; H to 1 Ru", "CH3*": "C to 1 Al and 2 Ru"}, "at_the_top": {"bonds_to_the_slab_Å": {"Al1–Ru(s)": [2.43, 2.49], "Al1–Al(s)": [2.77, 3.14], "C2–Ru(s)": [2.35], "H7–Ru(s)": [1.67]}, "own_bonds_Å": {"Al1–C2": 2.21, "C2–H3": 1.1, "C2–H4": 1.11, "C2–H5": 1.1, "Al1–Cl6": 2.13, "Al1–H7": 1.89}, "bader_charge_e": 0.35, "bader_charges_e": {"Al1": 2.02, "C2": -0.55, "H3": 0.03, "H4": -0.0, "H5": 0.03, "Cl6": -0.81, "H7": -0.38}, "work_function_eV": {"clean": 4.91, "with_it": 5.16}, "d_band_centre_of_the_bonded_atoms_when_clean_eV": -0.83, "largest_move_of_a_slab_atom_Å": 0.22, "wavenumbers_cm-1": "14i 50 86 137 159 193 218 240 263 369 514 553 686 801 1186 1374 1402 1741 2864 2982 3027", "structure_Å": "Al1 0.00 0.00 2.01; C2 1.70 1.32 2.48; H3 1.10 2.04 3.05; H4 1.94 0.47 3.15; H5 2.68 1.78 2.31; Cl6 -0.97 0.13 3.90; H7 -0.57 -1.78 1.69; Al(s) 2.03 -1.28 -0.02; Al(s) -1.41 1.15 -0.07; Ru(s) 1.20 1.20 0.18; Ru(s) -0.58 -1.36 0.07"}}, "notes": ["No barrier was sought between the gas and its adsorbed state."], "run_times": ["a search for a fragment's poses with the learned potential PET-MAD (71 atoms): 251 s on 16 vCPUs (AMD EPYC).", "a search for a step's saddles with the learned potential PET-MAD (71 atoms): 541 s on 16 vCPUs (AMD EPYC).", "rev-vdW-DF2 search for a saddle and its ends in our DFT code, with the learned potential PET-MAD choosing the steps, 2 runs (71 atoms): 310 to 1,140 s each on 16 vCPUs (AMD EPYC, Intel Xeon).", "rev-vdW-DF2 relaxation of a slab in our DFT code (64 atoms): 22 s on 16 vCPUs (AMD EPYC).", "rev-vdW-DF2 single point on a slab in our DFT code, with a search for lower electronic states, 3 runs (64 to 71 atoms): 15 to 615 s each on 16 vCPUs (AMD EPYC, Intel Xeon).", "r²SCAN+rVV10 single point on a slab in our DFT code, with a search for lower electronic states, 2 runs (64 to 71 atoms): 131 to 202 s each on 16 vCPUs (AMD EPYC, Intel Xeon).", "optB88-vdW single point on a slab in our DFT code, with a search for lower electronic states, 2 runs (64 to 71 atoms): 29 to 66 s each on 16 vCPUs (AMD EPYC, Intel Xeon).", "RPBE single point on a slab in our DFT code, with a search for lower electronic states, 2 runs (64 to 71 atoms): 24 to 84 s each on 16 vCPUs (AMD EPYC, Intel Xeon).", "searches for saddles and their ends with a learned potential, and not DFT (71 atoms): 20 s on one shared H100.", "rev-vdW-DF2 force constants of an adsorbate by finite differences in our DFT code, 2 runs (71 atoms): 341 to 351 s each on 16 vCPUs (Intel Xeon)."]}